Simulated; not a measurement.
{"what": "The least recoil energy that knocks HfF₂ off a surface, as in sputtering and in the ion step of plasma atomic layer etching", "surface": "bare monoclinic HfO₂(-111), then modified (O replaced by 2 F: 14 in the cell, or 10.7 per nm²)", "kick": "It's given to the group HfF₂, led by its Hf, along the outward normal. All its atoms get the same velocity, whereas a real collision usually hits one. Of a recoil of the Hf alone, only 82% would be the motion of the group as a whole, so its threshold could be quite different.", "series": "Other records change the material, its ending, the modifier, its coverage, the kicked atoms or the angle.", "method": "Born–Oppenheimer molecular dynamics in plane-wave PAW DFT, with r²SCAN in VASP, a cutoff of 400 eV and no dipole correction. It has Γ alone, Gaussian smearing of 0.08 eV, whose free energy it follows, and the PAW files F, Hf_pv and O.", "search": "The kicked atoms are given one common velocity, and the rest start still, at 0 K. Velocity Verlet moves them on VASP's forces, with no thermostat and a time step that keeps each move under about 0.1 Å. As bonds stretch, the electrons are solved again from spin-polarised starts, and a lower state is taken. A trial near the threshold then goes back to about where that state became the lower. The energy that it still gains is added to the outward motion of the kicked atoms and their ligands. A trial ends once the leading atom has turned back, or has come clear, with whatever it carries, by 2.5 Å more than the covalent radii's sum and at least 4 Å, or by 0.8 Å less once it's over the whole slab and pulled by under 0.2 eV/Å. One that does neither in 1.6 ps or 700 steps, or that nears the slab's next image, counts as not leaving. One that is clear counts as leaving if it has energy to spare. That is its kinetic energy along the normal, less the binding that remains and the numerical drift of the total energy, of which a hot molecule, or one with atoms that weren't kicked, is charged only its rise's share. The binding comes from the slab and the fragment calculated apart, each neutral and as it stands. Kicks are tried until one that takes it off and one that doesn't lie within 6%. That assumes that a stronger kick never does less, which can fail where the atom runs into others or can take them with it. Where that seemed likely, a weaker kick was tried too.", "limits": "This is one site and one direction, and counts only the first flight. What leaves is taken to be neutral, and the electrons stay in their lowest state that was found. Their total spin is free to change, which a real flight may be too quick for, and would then cost more. There are no vibrations, which would spread the threshold, and no spin–orbit coupling, which would lower it for a heavy open-shell atom. It isn't the ion energy at which sputtering begins, since an ion passes on only part of its energy, and that has to be turned outwards.", "check_against_measurements": "Three thresholds in r²SCAN were checked against electron-beam damage. A threshold's largest part is the energy to free an atom, which was checked by 24 elements' cohesive energies, without zero-point or spin–orbit terms. In r²SCAN those are a mean of 0.36 eV (6%) off, and the differences between elements 0.51 eV (25%), of which 94% have the right sign. The three thresholds meet the marks that were set beforehand, and those differences miss theirs, of 20%. Neither check has a surface of this sort, so it's unchecked.", "slab": "Hf₃₆F₂₈O₅₈, over 131 Å². The slab was cut from the bulk crystal, with 3 trilayers, of which the lowest is held. Its back is bare and relaxed. The modified layer is the lowest, in r²SCAN+rVV10 in our DFT code, of those that learned potentials proposed after 13,482 trial structures. A plasma leaves a layer that is less ordered, and often thicker. Its lattice is r²SCAN+rVV10's, from our DFT code. Its free atoms were relaxed in r²SCAN in VASP, to a largest force of 0.03 eV/Å.", "threshold_in_r²SCAN": {"eV": 10.6, "between_eV": [10.34, 10.88], "found": "as the middle of those two kicks, to within 2.5%", "the_Hf_leaves_just_above_it_as": "HfF₄"}, "doubts": ["Some of these results are doubtful; see the notes after them."], "the_kicked_atoms": {"about": "In r²SCAN, before the kick. Bonds are judged by distance, up to 1.25 times the covalent radii's sum, but none is counted between a compound's cations, and only one for an H on a non-metal. Bader's charges scatter by about 0.1 e between like atoms.", "kicked_mass_Da": 216.5, "depth_of_the_Hf_under_the_highest_atom_Å": 1.63, "bonds_to_the_rest_Å": {"Hf–F": [2.0, 2.08, 2.17, 2.18]}, "bonds_within_the_group_Å": {"Hf–F": [1.87, 1.88]}, "Bader_charges_e": {"the_kicked_Hf": 2.78, "the_whole_group": 1.47, "mean_of_the_atoms_that_hold_it": {"F": -0.74}}, "the_slab's_gap_on_these_k_points_eV": 4.5}, "frozen_removal_energy": {"about": "The energy to take the kicked atoms far away with every atom frozen, theirs and the slab's, as single points on the r²SCAN structure. The slab and the free atoms are each neutral, and each the lowest that a few starting spins led to. The other methods start from r²SCAN's electronic states, and only rVV10 has long-range dispersion. Nothing relaxes, so it's more than a desorption energy.", "eV": {"r²SCAN": 15.72, "r²SCAN+rVV10": 16.02, "PBEsol": 14.88, "RPBE": 13.45, "HSE06": 16.3}, "the_methods": "agree that it costs energy", "spread_eV": 2.85, "spread_%_of_r²SCAN's": 18.1, "moments_in_r²SCAN_μB": {"free HfF₂": 0, "the slab that is left": 2.0}}, "trials_in_r²SCAN": [{"kick_eV": 8.034, "outcome": "HfF₅ comes clear, but would fall back", "after_fs": 551, "steps_calculated": 185, "highest_rise_of_the_group's_centre_Å": 3.99, "binding_that_remains_eV": 3.91, "spare_eV": -4.08, "drift_of_the_total_energy_%_of_the_kick": 10.2}, {"kick_eV": 9.831, "outcome": "HfF₅ comes clear, but would fall back", "after_fs": 274, "steps_calculated": 94, "highest_rise_of_the_group's_centre_Å": 4.24, "binding_that_remains_eV": 4.35, "spare_eV": -3.02, "drift_of_the_total_energy_%_of_the_kick": 5.2}, {"kick_eV": 10.34, "outcome": "HfF₅ comes clear, but would fall back", "after_fs": 267, "steps_calculated": 92, "highest_rise_of_the_group's_centre_Å": 4.28, "binding_that_remains_eV": 3.52, "spare_eV": -2.1, "drift_of_the_total_energy_%_of_the_kick": 5.1}, {"kick_eV": 10.88, "outcome": "HfF₄ leaves", "after_fs": 192, "steps_calculated": 70, "highest_rise_of_the_group's_centre_Å": 3.72, "binding_that_remains_eV": 0.11, "spare_eV": 2.48, "drift_of_the_total_energy_%_of_the_kick": 4.1}, {"kick_eV": 12.03, "outcome": "HfF₄ leaves", "after_fs": 166, "steps_calculated": 61, "highest_rise_of_the_group's_centre_Å": 3.72, "kinetic_energy_along_the_normal_eV": 4.61, "binding_that_remains_eV": 0.02, "spare_eV": 4.29, "drift_of_the_total_energy_%_of_the_kick": 3.8}, {"kick_eV": 12.69, "outcome": "HfF₄ leaves", "after_fs": 158, "steps_calculated": 59, "highest_rise_of_the_group's_centre_Å": 3.72, "kinetic_energy_along_the_normal_eV": 5.31, "binding_that_remains_eV": 0.02, "spare_eV": 5.02, "drift_of_the_total_energy_%_of_the_kick": 3.1}, {"kick_eV": 13.39, "outcome": "HfF₄ leaves", "after_fs": 155, "steps_calculated": 60, "highest_rise_of_the_group's_centre_Å": 3.81, "kinetic_energy_along_the_normal_eV": 6.06, "binding_that_remains_eV": 0.01, "spare_eV": 5.74, "drift_of_the_total_energy_%_of_the_kick": 3.3}, {"kick_eV": 22.31, "outcome": "HfF₄ leaves", "after_fs": 118, "steps_calculated": 63, "highest_rise_of_the_group's_centre_Å": 4.17, "kinetic_energy_along_the_normal_eV": 13.44, "binding_that_remains_eV": -0.02, "spare_eV": 13.18, "drift_of_the_total_energy_%_of_the_kick": 1.7}], "the_slowest_flight_that_left": {"about": "In r²SCAN, after the kick of 10.88 eV. The rise, the kinetic energy and the pull are along the normal, for the centre of mass of the kicked atoms with any ligands that hung on them, less any that have broken away. Their moment is that within the PAW spheres, which hold only part of it.", "columns": ["fs", "rise_Å", "kinetic_energy_eV", "the_cell's_potential_energy_eV", "pull_back_eV_per_Å", "moment_μB"], "rows": [[16.85, 0.51, 9.76, 1.04, 3.51, 0.0], [34.72, 1.01, 7.76, 2.45, 4.38, 0.0], [55.72, 1.52, 5.43, 3.73, 4.69, 0.0], [82.72, 2.05, 3.75, 5.38, 1.32, 0.0], [109.72, 2.51, 2.43, 6.12, 2.93, 0.0], [147.46, 3.03, 2.52, 4.53, -2.04, 0.0], [179.97, 3.53, 2.63, 5.31, 0.2, 0.0]], "hardest_pull_eV_per_Å": 4.79, "at_a_rise_of_Å": 1.39, "as_HfF₄_comes_clear": {"angle_from_the_normal_deg": 16, "kinetic_energy_of_its_sideways_motion_eV": 0.22, "kinetic_energy_of_its_rotation_and_vibration_eV": 1.05, "kinetic_energy_of_the_slab_eV": 0.78, "largest_move_of_an_atom_of_the_slab_Å": 1.13}}, "tests_of_the_method": {"The frozen removal energy in r²SCAN on a shifted 2×2 mesh": {"eV": 15.72, "difference_eV": 0.0, "difference_%": 0.0}}, "structure": {"about": "In Å, with atoms counted from 0.", "cell": [[11.87, 0.0, 0.0], [-4.945, 11.033, 0.0], [0.0, 0.0, 25.7]], "symbols": ["O", "O", "O", "O", "O", "O", "O", "O", "O", "Hf", "Hf", "Hf", "O", "O", "O", "Hf", "Hf", "Hf", "Hf", "Hf", "Hf", "O", "O", "O", "Hf", "Hf", "Hf", "O", "O", "O", "O", "O", "O", "O", "O", "O", "O", "O", "O", "O", "O", "O", "O", "O", "O", "Hf", "Hf", "Hf", "O", "O", "O", "Hf", "Hf", "Hf", "Hf", "Hf", "Hf", "O", "O", "O", "Hf", "Hf", "Hf", "O", "O", "O", "O", "O", "O", "O", "O", "O", "O", "O", "O", "O", "Hf", "Hf", "Hf", "Hf", "Hf", "Hf", "Hf", "Hf", "Hf", "Hf", "Hf", "Hf", "O", "F", "O", "O", "O", "F", "O", "F", "F", "F", "F", "F", "F", "F", "F", "F", "F", "F", "F", "O", "F", "F", "F", "F", "F", "F", "F", "F", "F", "F", "F", "F", "F", "F"], "positions": [[-3.286, 10.529, 2.0], [2.319, 6.852, 2.0], [7.924, 3.174, 2.0], [4.985, 4.093, 2.448], [10.59, 0.416, 2.448], [-0.62, 7.771, 2.448], [4.385, 0.5, 2.553], [5.045, 7.855, 2.553], [-1.22, 4.177, 2.553], [-1.768, 9.662, 2.904], [3.837, 5.984, 2.904], [9.442, 2.306, 2.904], [2.559, 4.306, 2.949], [8.164, 0.628, 2.949], [-3.046, 7.983, 2.949], [3.79, 2.556, 3.16], [4.451, 9.911, 3.16], [-1.815, 6.234, 3.16], [0.645, 3.773, 3.445], [6.25, 0.095, 3.445], [6.91, 7.45, 3.445], [1.771, 1.988, 3.136], [2.431, 9.343, 3.136], [8.036, 5.665, 3.136], [0.579, 0.316, 3.425], [1.239, 7.671, 3.425], [6.844, 3.994, 3.425], [5.826, 2.098, 3.943], [6.486, 9.454, 3.943], [0.221, 5.776, 3.943], [0.09, 9.564, 4.154], [5.695, 5.886, 4.154], [-0.571, 2.208, 4.154], [-2.697, 10.416, 4.492], [2.908, 6.738, 4.492], [8.513, 3.06, 4.492], [3.718, 2.894, 5.136], [4.393, 10.295, 5.099], [-1.857, 6.622, 5.126], [1.043, 3.845, 5.503], [6.638, 0.165, 5.49], [7.287, 7.471, 5.466], [0.226, 0.319, 5.685], [0.902, 7.621, 5.736], [6.511, 3.982, 5.744], [5.457, 2.035, 6.05], [6.159, 9.373, 6.027], [-0.109, 5.73, 6.077], [4.237, 0.399, 6.222], [4.87, 7.772, 6.163], [-1.383, 4.127, 6.161], [0.379, 9.609, 6.221], [5.984, 5.962, 6.301], [-0.295, 2.262, 6.224], [-2.714, 10.843, 6.473], [2.945, 7.156, 6.479], [8.541, 3.57, 6.462], [-1.51, 9.065, 6.577], [4.063, 5.343, 6.597], [9.673, 1.706, 6.618], [2.786, 3.759, 6.792], [8.39, 0.109, 6.69], [-2.824, 7.529, 6.693], [1.676, 1.861, 7.127], [2.436, 9.183, 7.037], [8.041, 5.572, 7.087], [1.636, 5.57, 7.325], [7.249, 1.941, 7.231], [-3.937, 9.286, 7.01], [4.435, 2.772, 7.627], [5.085, 10.188, 7.563], [-1.104, 6.619, 7.643], [6.128, 6.613, 8.353], [3.309, 7.289, 8.586], [8.871, 3.643, 8.537], [7.979, 0.061, 8.825], [1.54, 1.705, 9.252], [2.218, 9.02, 9.145], [7.673, 5.384, 9.182], [2.091, 5.712, 9.57], [7.684, 2.116, 9.301], [-4.396, 9.448, 11.78], [4.556, 3.193, 9.709], [5.072, 10.751, 9.512], [-1.145, 7.036, 9.657], [-0.451, 9.472, 12.043], [5.046, 7.342, 9.972], [-1.543, 3.573, 10.25], [-2.367, 5.507, 10.123], [0.514, 9.971, 8.307], [0.923, 7.413, 9.445], [-2.266, 1.643, 9.956], [2.443, 3.627, 8.937], [-1.368, 3.769, 12.099], [4.013, 9.15, 10.09], [4.821, 3.604, 11.535], [-0.25, 2.964, 8.305], [-5.384, 9.043, 9.655], [-2.395, 11.075, 8.533], [3.338, 6.849, 11.002], [-0.063, 0.53, 8.752], [-5.377, 6.017, 10.742], [-6.048, 8.136, 11.773], [-0.274, 11.336, 12.212], [-1.05, -0.292, 11.41], [-1.262, 9.051, 10.067], [0.308, 2.527, 10.607], [6.416, 3.817, 9.123], [0.297, 8.957, 13.674], [1.921, 4.842, 11.248], [-3.462, 7.851, 11.206], [-3.607, 11.062, 10.774], [-3.676, 3.396, 10.898], [-2.381, 9.636, 12.543], [4.23, 5.232, 9.542], [3.254, 1.695, 10.318], [5.835, 1.524, 9.946], [-0.017, 5.108, 9.699], [-0.599, 7.347, 11.638], [1.303, 9.583, 10.934], [8.765, 7.491, 8.784], [-4.72, 9.614, 13.614]], "held_atoms": [0, 1, 2, 3, 4, 5, 6, 7, 8, 9, 10, 11, 12, 13, 14, 15, 16, 17, 18, 19, 20, 21, 22, 23, 24, 25, 26, 27, 28, 29, 30, 31, 32, 33, 34, 35], "kicked_atoms": [85, 103, 108], "direction_of_the_kick": [0, 0, 1], "moves_of_over_0.2_Å_by_the_end_of_the_trial_at_10.88_eV": {"Hf 77": [-0.12, 0.05, 0.38], "Hf 85": [0.26, -0.47, 3.71], "O 90": [-0.04, 0.02, 0.43], "F 101": [0.13, 0.17, -0.04], "F 103": [1.84, -1.75, 3.91], "F 105": [-0.12, -0.13, -0.34], "F 108": [-1.22, -0.92, 3.56], "F 110": [0.58, 0.54, 0.5], "F 113": [0.73, 0.62, 2.69], "F 118": [1.21, 0.53, 3.01], "F 119": [0.48, 0.55, 0.86], "F 121": [0.33, 0.24, -0.02]}}, "notes_on_the_results": {"doubts": ["At 10.34 eV, HfF₅ came clear with no moment, though it has an odd number of electrons when neutral. So it's probably an ion there, and the binding that remains, 3.52 eV (34% of the kick), includes the cost of making it neutral. As an ion, it may leave after a weaker kick."]}, "run_times": ["r²SCAN relaxation in VASP (122 atoms): 1,028 s on 32 vCPUs (AMD EPYC).", "single point in VASP (r²SCAN), 12 runs (116 to 122 atoms): 134 to 3,745 s each on 32 vCPUs (AMD EPYC, Intel Xeon).", "single points of a free atom or molecule in VASP, in several spin states (r²SCAN), 9 runs (3 to 6 atoms): 256 to 1,204 s each on 16 vCPUs (AMD EPYC, Intel Xeon).", "a leg of a r²SCAN trajectory in VASP, 18 runs (122 atoms): 517 to 4,880 s each on 32 vCPUs (AMD EPYC, Intel Xeon).", "single points in VASP (r²SCAN, r²SCAN+rVV10, PBEsol, RPBE), 2 runs (119 to 122 atoms): 227 to 3,851 s each on 32 vCPUs (AMD EPYC).", "single points of a free atom or molecule in VASP, in several spin states (r²SCAN, r²SCAN+rVV10, PBEsol, RPBE) (3 atoms): 300 s on 16 vCPUs (AMD EPYC).", "r²SCAN single point in VASP, with Bader's charges by critic2 (122 atoms): 186 s on 32 vCPUs (Intel Xeon).", "single points in VASP (r²SCAN, HSE06), 2 runs (119 to 122 atoms): 1,813 to 5,560 s each on 32 vCPUs (AMD EPYC, Intel Xeon).", "single points of a free atom or molecule in VASP, in several spin states (r²SCAN, HSE06) (3 atoms): 327 s on 16 vCPUs (AMD EPYC)."]}